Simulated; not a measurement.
{"formula": "BaSn2F6", "space_group": "C2/c", "property": "Seebeck coefficient against doping and temperature", "of": {"carriers": "holes"}, "method": {"name": "Boltzmann equation at a constant relaxation time, on r²SCAN's bands with spin–orbit coupling", "program": "The DFT code and BoltzTraP2 26.3.1", "known_error": "In our only tests with gaps over 1 eV in r²SCAN, on three oxides and TiCoSb, whose gaps reach 2.2 eV, it fell short of all 14 measured coefficients, typically by a third."}, "notes": ["BoltzTraP2 interpolated the bands from 265 k-points that symmetry leaves distinct, and misses further points near the edges by about 2 meV.", "Each mass is that of one parabolic band with as many holes and the same conductivity or Seebeck coefficient.", "The values without an axis are for grains of all orientations side by side. In so low a symmetry the axes are the conductivity's principal ones, which are found anew at each doping and temperature.", "While one sign of carrier conducts, the coefficient depends on how the relaxation time changes with energy, and not on its length. The second set of values has scattering in proportion to the density of states, which in doped crystals missed measurements by more, nearly always falling short, and sometimes had the wrong sign.", "Doping only moves the Fermi level in the static crystal's bands, which is crude at 10²¹ per cm³. Phonon drag and polarons are left out, and whether the crystal can be so doped or so heated isn't calculated.", "The remaining notes are on the crystal's structure and ground state.", "The gap of a halide in r²SCAN is typically 25 to 35% too narrow, by our tests."], "caution": "Some of these results are doubtful; see the notes after them.", "values": {"net_doping_per_cm3": [1e+18, 1e+19, 1e+20, 1e+21], "seebeck_coefficient_microvolt_per_K": {"300 K": [690, 492, 295, 113], "600 K": [756, 558, 359, 164], "900 K": [789, 591, 393, 195]}, "seebeck_coefficient_with_scattering_by_density_of_states_microvolt_per_K": {"300 K": [636, 438, 242, 76], "600 K": [734, 536, 339, 160], "900 K": [792, 593, 396, 208]}, "seebeck_coefficient_by_axis_microvolt_per_K": {"best conducting": {"300 K": [676, 478, 282, 104], "600 K": [751, 553, 355, 162], "900 K": [789, 591, 392, 197]}, "second": {"300 K": [708, 510, 312, 119], "600 K": [757, 559, 360, 172], "900 K": [796, 598, 400, 201]}, "third": {"300 K": [712, 513, 317, 129], "600 K": [767, 569, 370, 160], "900 K": [782, 584, 386, 185]}}, "conductivity_over_relaxation_time_1e18_per_ohm_m_s": {"300 K": [0.0083, 0.083, 0.81, 6.8], "600 K": [0.0059, 0.059, 0.59, 5.2], "900 K": [0.0048, 0.048, 0.48, 4.4]}, "conductivity_over_relaxation_time_by_axis_1e18_per_ohm_m_s": {"best conducting": {"300 K": [0.015, 0.15, 1.5, 11], "600 K": [0.01, 0.099, 0.98, 8.5], "900 K": [0.008, 0.08, 0.79, 7.2]}, "second": {"300 K": [0.0051, 0.051, 0.51, 4.7], "600 K": [0.0039, 0.039, 0.39, 3.6], "900 K": [0.0033, 0.033, 0.33, 3.1]}, "third": {"300 K": [0.0048, 0.048, 0.48, 4.4], "600 K": [0.0039, 0.039, 0.39, 3.5], "900 K": [0.0032, 0.032, 0.31, 2.8]}}, "fermi_level_below_the_valence_band_top_eV": {"300 K": [-0.15, -0.09, -0.03, 0.05], "600 K": [-0.35, -0.24, -0.12, 0.02], "900 K": [-0.57, -0.4, -0.22, -0.02]}, "conductivity_mass_in_electron_masses": {"300 K": [3.4, 3.4, 3.5, 4.2], "600 K": [4.7, 4.7, 4.8, 5.4], "900 K": [5.8, 5.8, 5.9, 6.4]}, "seebeck_mass_in_electron_masses": {"300 K": [4.6, 4.6, 4.5, 4.2], "600 K": [3.8, 3.8, 3.8, 3.5], "900 K": [3.3, 3.3, 3.3, 3.1]}, "highest_power_factor_over_relaxation_time_1e10_W_per_m_K2_s": {"300 K": 10, "600 K": 14, "900 K": 17}, "doping_at_that_power_factor_per_cm3": {"300 K": 5e+20, "600 K": 7e+20, "900 K": 1e+21}, "seebeck_coefficient_at_that_power_factor_microvolt_per_K": {"300 K": 170, "600 K": 190, "900 K": 195}, "gap_of_these_bands_eV": 4.24}, "structure": {"cell": {"a": 11.934, "b": 8.185, "c": 8.412, "beta": 126.37}, "sites": [["Ba", "4e", 0, 0.1396, 0.25], ["Sn", "8f", 0.1615, 0.4064, 0.7434], ["F", "8f", 0.0866, 0.3648, 0.1184], ["F", "8f", 0.14, 0.0066, 0.6082], ["F", "8f", 0.1941, 0.3821, 0.5268]], "relaxed_in": "r²SCAN", "starting_structure": "a calculated one from the Alexandria database"}, "ground_state": {"method": "r²SCAN", "program": "dft", "energy_above_hull_meV_per_atom": 0, "magnetic_order": "none"}, "notes_on_the_results": {"notes": ["The bands have a gap of 4.24 eV, against a gap of 4.26 eV without spin–orbit coupling.", "Within 0.3 eV of their top, the valence bands have maxima at Γ (one valley).", "The highest power factor is sought among the dopings of 10¹⁷ to 10²¹ per cm³ that give the coefficient the carriers' own sign, and leave the Fermi level within 0.5 eV of the gap. At 900 K it is still rising at one of those limits."]}, "run_times": {"this_property": ["r²SCAN+SOC single point with band energies, 4 runs (18 atoms, 36 k-points): from 23 s (bands at 19 k-points) to 61 s (bands at 123 k-points) on 16 vCPUs (AMD EPYC), summing to 2.8 min.", "BoltzTraP2, band interpolation and Boltzmann transport (18 atoms, 9 bands, 265 irreducible k-points): 5 s on 4 vCPUs (Intel Xeon).", "BoltzTraP2, band interpolation and search for valleys (18 atoms, 9 bands, 265 irreducible k-points): 3 s on 4 vCPUs (Intel Xeon).", "Together these used 46 vCPU-minutes."]}}